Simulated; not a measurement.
{"formula": "LiI", "space_group": "Fm-3m", "property": "relaxed structure and ground state", "method": {"name": "vdW-DF-cx", "program": "VASP 6.6.1", "in_general": "The crystal is relaxed with density functional theory in VASP, a plane-wave PAW code, using vdW-DF-cx, a nonlocal van der Waals functional, with spin. DFT starts from a learned potential's guess (PET-MAD or PET-OMat) where that lies near the starting structure, and from the starting structure too where the guess goes far. A few collinear magnetic orders are tried wherever a moment survives, and the relaxation keeps the starting symmetry unless such an order lowers it. All this is at 0 K, for perfectly ordered crystals, without zero-point energy, spin–orbit coupling or a Hubbard U. VASP gives the energies, forces and stresses, and our own optimiser moves the atoms and the cell, with the stress corrected for the finite cutoff.", "caveats": ["Spin–orbit coupling, which is left out, may narrow this gap. In our tests on 207 iodides, pooled over methods from PBE and r²SCAN to hybrids and G₀W₀, it took 0.2 eV off the gap in the median, and up to 0.5."]}, "values": {"volume_Å3_per_atom": 26.23, "density_g_per_cm3": 4.24, "formation_energy_eV_per_atom": -1.245, "band_gap_eV": 4.41, "least_direct_gap_eV": 4.43, "magnetic_order": "none"}, "structure": {"cell": {"a": 5.942}, "sites": [["Li", "4a", 0, 0, 0], ["I", "4b", 0.5, 0.5, 0.5]], "relaxed_in": "vdW-DF-cx", "starting_structure": "a measured one from the Crystallography Open Database", "before_relaxation": {"space_group": "Fm-3m", "cell": {"a": 6}, "sites": [["Li", "4a", 0, 0, 0], ["I", "4b", 0.5, 0.5, 0.5]]}}, "measured": ["Measured at an unlisted temperature: a = 6.000 Å (Wyckoff, Crystal Structures, volume 1, 1963; COD 9008669). The relaxed volume is 2.9% smaller."], "notes_on_the_results": {"notes": ["Relaxed LiI: space group Fm-3m, 2 atoms in the primitive cell, 26.23 Å³ per atom, 4.24 g/cm³", "Neighbours: Li has 6 I at 2.97 Å [LiI₆ octahedron]. I has 6 Li at 2.97 Å.", "Formation energy: −1.245 eV per atom, from bcc Li (space group Im-3m) and solid I₂ (space group Cmce).", "Magnetism: no moments survive from a start with parallel spins.", "Band gap (vdW-DF-cx): 4.41 eV, indirect, from a point near k = (0.17, 0.17, 0) to X. The least direct gap is 4.43 eV, at Γ. Spin–orbit coupling, which is left out, may narrow this gap. In our tests on 207 iodides, pooled over methods from PBE and r²SCAN to hybrids and G₀W₀, it took 0.2 eV off the gap in the median, and up to 0.5. Here k is in the reciprocal axes of the conventional cell."]}, "run_times": {"this_calculation": ["VASP, vdW-DF-cx single point, 2 runs (2 atoms): 9 s (5×5×5 k-mesh, spin-polarised, light settings) and 10 s (7×7×7 k-mesh) on 16 vCPUs (AMD EPYC).", "The learned potential PET-OMat, finite-difference Hessian to precondition DFT's relaxation (2 atoms): 9 s on 4 vCPUs (Intel Xeon).", "VASP, vdW-DF-cx relaxation (2 atoms, 5×5×5 k-mesh, 3 steps): 27 s on 16 vCPUs (AMD EPYC).", "VASP, vdW-DF-cx single point with band energies (2 atoms, 6×6×6 k-mesh, bands at 60 k-points): 13 s on 16 vCPUs (AMD EPYC).", "Together these used 16 vCPU-minutes."]}}